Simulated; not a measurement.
{"formula": "Bi2MgO6", "space_group": "P4_2/mnm", "property": "surface energy and band edges", "of": {"face": "(1 1 0)", "termination": "3 O, with Bi4Mg2O6 at 1.33 Å beneath it as cut"}, "method": {"name": "r²SCAN on a slab, with HSE06 for the band edges that are marked so", "program": "dft", "known_error": "In our tests on ten faces, ionisation energies were on average 0.4 eV off in HSE06 and 0.8 in r²SCAN, and up to 1.1 and 1.7 too low (MgO), and seven faces' affinities 0.3 and 0.4 eV off on average, and up to 0.9 and 1.2; the surface energy is untested."}, "notes": ["The band edges are the crystal's own, and leave out the face's states in the gap.", "The cut breaks 6.0 Bi–O (2.11 Å) and 3.0 Mg–O (2.08 Å) bonds per nm², for the two new faces together.", "The slab is bare and stoichiometric. A learned potential (PET-OMat) chose its cut and starting positions, from which r²SCAN relaxed it, with its middle held. A reconstruction may have been missed.", "The remaining notes are on the crystal's structure and ground state.", "The ground state's two gaps alone don't show whether spin–orbit coupling has inverted the bands."], "caution": "Some of these results are doubtful; see the notes after them.", "values": {"surface_energy_J_per_m2": 1.03, "ionisation_energy_eV": 7.91, "electron_affinity_eV": 7.81, "ionisation_energy_hse06_eV": 8.91, "electron_affinity_hse06_eV": 7.87, "filled_surface_states_above_valence_top_eV": 0.31, "tensile_surface_stress_averaged_over_directions_N_per_m": 0.4, "outer_atoms_move_out_from_slab_middle_A": {"O": {"least": 0.01, "greatest": 0.12}}}, "structure": {"cell": {"a": 4.843, "c": 9.762}, "sites": [["Bi", "4e", 0, 0, 0.333], ["Mg", "2a", 0, 0, 0], ["O", "4f", 0.3035, 0.3035, 0], ["O", "8j", 0.3075, 0.3075, 0.3344]], "relaxed_in": "r²SCAN", "starting_structure": "a calculated one from the Materials Project", "slab": {"atoms": 90, "thickness_A": 17.1, "surface_cell": {"a": 6.85, "b": 9.76, "gamma": 90.0}}}, "ground_state": {"method": "r²SCAN", "program": "dft", "energy_above_hull_meV_per_atom": 14, "magnetic_order": "none"}, "notes_on_the_results": {"notes": ["The whole of the slab's own gap lies at least 0.2 eV above the crystal's gap. In a thick crystal, charge would pass between the face and the inside and bend the bands, so the ionisation energy and the affinity may be too high by about as much.", "The values leave out spin–orbit coupling, which takes the crystal's gap from 0.10 to 0.14 eV, and can move both band edges. If it inverts the bands, the real face may have states that cross the gap.", "The remaining notes are on the crystal's structure and ground state.", "In r²SCAN, a gap as narrow as this crystal's is often half the real one, or less."]}, "run_times": {"this_property": ["The learned potential PET-OMat, first guess at the structure, which DFT may not use (18 atoms): 12 s on 4 vCPUs (Intel Xeon).", "The learned potential PET-OMat, screening and relaxations of candidate slabs, 3 runs (at most 128 atoms): from 91 s (1 face) to 5.6 min (13 faces) on 16 vCPUs, summing to 9.4 min.", "r²SCAN relaxation in a fixed cell, 7 runs (cell with vacuum): from 2.0 min (54 atoms, 12 k-points, 5 steps) to 2.9 h (144 atoms, 16 k-points, 9 steps) on 16 vCPUs, summing to 4.4 h.", "r²SCAN single point, 8 runs: from 19 s (54 atoms, 15 k-points, cell with vacuum) to 71 min (144 atoms, 36 k-points, cell with vacuum) on 16 vCPUs (AMD EPYC), summing to 85 min.", "r²SCAN single point, 4 runs: from 12 s (18 atoms, 150 k-points) to 2.2 min (54 atoms, 8 k-points, cell with vacuum) on 4 vCPUs (AMD EPYC), summing to 3.6 min.", "HSE06 single point, 3 runs: from 22 s (18 atoms, 64 k-points) to 18 min (54 atoms, 8 k-points, cell with vacuum) on 16 vCPUs (AMD EPYC), summing to 28 min.", "HSE06 single point (90 atoms, 5 k-points, cell with vacuum): 4.4 h on 32 vCPUs (Intel Xeon).", "r²SCAN single point with band energies, 2 runs (18 atoms, bands at 1 k-point): 9 s (64 k-points) and 12 s (72 k-points) on 4 vCPUs (AMD EPYC).", "r²SCAN single point with band energies, 2 runs (90 atoms, cell with vacuum): 2.8 min (15 k-points, bands at 14 k-points) and 5.9 min (18 k-points, bands at 18 k-points) on 16 vCPUs (AMD EPYC).", "Together these used 246 vCPU-hours.", "These runs were for 3 cuts of its faces together."]}}